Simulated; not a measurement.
{"formula": "K2Pa2O5F2", "space_group": "I4/mmm", "property": "Bader charges", "method": {"name": "r²SCAN, with Bader's analysis of the density", "program": "our DFT code", "known_error": "In our tests on over 100 crystals, our DFT code's and VASP's mean charges of an element differed by 0.01 e in the median, and by about 0.3 e at most, in perchlorates, where our DFT code's match a calculation with all the electrons."}, "notes": ["A Bader charge is not an oxidation state: in a salt it's usually smaller, and in an alloy it also counts how the atoms share the space.", "Our own script averages the atoms' charges, and gives any maximum of the density on a bond between two like atoms of a non-metal or metalloid to those atoms.", "The values leave out spin–orbit coupling.", "The remaining notes are on the crystal's structure and ground state.", "Few compounds of Pa have been made, so a missing competing phase is likelier than usual.", "Where empty 5f levels set the gap, that in r²SCAN can be far narrower than a hybrid functional's, and we haven't tested it against measurement.", "With spin–orbit coupling a gap in r²SCAN is usually too narrow, so it needn't be nearer the real one than the gap without."], "values": {"mean_charges_e": {"K": 0.88, "Pa": 3.03, "O": -1.24, "F": -0.82}, "mean_basin_volumes_Å3": {"K": 19.7, "Pa": 16.5, "O": 17.6, "F": 17.8}}, "structure": {"cell": {"a": 4.253, "c": 22.807}, "sites": [["K", "4e", 0, 0, 0.3107], ["Pa", "4e", 0, 0, 0.0929], ["O", "2a", 0, 0, 0], ["O", "8g", 0, 0.5, 0.1073], ["F", "4e", 0, 0, 0.1961]], "relaxed_in": "r²SCAN", "starting_structure": "a calculated one from the Alexandria database"}, "ground_state": {"method": "r²SCAN", "program": "our DFT code", "energy_above_hull_meV_per_atom": 54, "magnetic_order": "none"}, "notes_on_the_results": {"notes": ["The basins leave out 5% of the cell, where the density is under 0.001 electrons per bohr³."]}, "run_times": {"this_property": ["Our DFT code, r²SCAN single point with Bader charges (11 atoms, 243 k-points): 33 s on 4 vCPUs (Intel Xeon)."]}}